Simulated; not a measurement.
{"material": "amorphous W₆₄Mo₃₆", "nominal_atomic_percent": {"Mo": 36.0, "W": 64.0}, "how_its_cells_were_made": "The learned potential PET-MAD-S 1.6 cooled 6 melts of about 100 atoms (starting temperature 2800 to 3300 K) at 73 to 240 K/ps, with its pressure corrected to DFT's, to 45% of their starting temperature, and then to 300 K in a few ps. VASP, in r²SCAN at one k-point, without spin, then relaxed each glass's atoms and volume at 0 K. So fast a quench leaves more disorder than a real glass has, and the composition may really crystallise or unmix.", "remarks": ["Some of these results are doubtful; see the notes after them."], "cells": 5, "density": {"method": "The volume that VASP's r²SCAN gave after the learned potential's quench.", "known_error": "Against 31 measured amorphous metals it was 3% high on average, and its root-mean-square error in a change was 9%.", "g_per_cm3": 15.4}, "resistivity": {"method": "Calculated by the Kubo–Greenwood formula, in r²SCAN without spin, by our plane-wave PAW DFT code, at 500 eV on a shifted 3×3×3 mesh. The formula's delta function is broadened to a half-width of 0.1 eV at 1/e of its height. The cells' conductivities are averaged over the axes and then over the cells. The structure is VASP's relaxed one, with no thermal motion, so the temperature enters only by the Fermi function. Spin–orbit coupling, localisation beyond the cell, and a real sample's impurities, voids and surfaces are left out.", "known_error": "It narrowly missed our bar on 93 measured amorphous metals with under 40% of Mn, Fe and Co. It was about 10% low on average, and the root-mean-square error of the logarithm was 26% (32% among films), against 53% for one constant. By a split made afterwards, the 71 that are based on transition metals give 21% against 28%, with 83% of clearly different pairs in the right order, where our bar is 85%. All ten that measure over 300 µΩ cm came out at 0.4 to 0.7 of that. Only one of the 93 held nitrogen, and none was a boride or phosphide of an early transition metal.", "numerical_tests": "In tests on other cells, a 4×4×4 mesh moved seven resistivities by −2 to +7%. In PBEsol, 200 atoms moved three glasses' by about 1%, and raised a better conductor's by 19%. Our own sum on VASP's matrix elements agreed within 3% in three cells, in r²SCAN and PBEsol.", "cautions": ["Some of these results are doubtful; see the notes after them."], "at_300_k_microohm_cm": 122.0, "its_standard_error_over_the_cells": 4.0, "by_cell_microohm_cm": {"1": 117.0, "2": 131.0, "3": 123.0, "4": 110.0, "5": 131.0}, "at_other_broadenings_microohm_cm": {"0.05 eV": 129.0, "0.2 eV": 118.0, "0.4 eV": 115.0}, "notes_on_the_results": {"cautions": ["In cells 1, 2, 3 and 4, Bragg reflections are stronger than in most of our glasses, and such partial order can lower the resistivity.", "In cells 2 and 3, the program found no broadening at which the conductivity is level at 300 K.", "Among the checked alloys that were calculated at 100 to 200 µΩ cm, one constant did as well as this method (22%), so a small difference from another such alloy may not be real."]}}, "thermal_conductivity": {"method": "The electrons' part is from the same Kubo–Greenwood sums, in r²SCAN without spin, by our plane-wave PAW DFT code. The vibrations' part is by the harmonic theory of Allen and Feldman, in r²SCAN without spin, by our plane-wave PAW DFT code. That relaxed the atoms of cells 1 and 2 again, and found the force constants by perturbation theory, at 500 eV and Γ with the levels smeared by 0.2 eV. They were interpolated to 4×4×4 wavevectors, and the theory's delta function was given a standard deviation of 0.47 to 0.49 meV. The structure is frozen at every temperature. Anharmonicity and the long free paths of sound waves are left out.", "known_error": "It failed our check on 17 totals from laboratories, with a root-mean-square error of the logarithm of 44%, against 42% for a guess from one resistivity for all. Without one paper's three Fe–Sn films, whose values are indirect, those are 27 and 39%. By a split made afterwards, the seven non-magnetic ones, all bulk glasses of Zr or Pd, give 9 and 15%, but are too few to judge by. The electrons' part has the resistivity's error. In five non-magnetic glasses the vibrations' part was 0.4 to 0.8 of what the measured total leaves after the Wiedemann–Franz law. Only room temperature was compared.", "total_at_300_k_w_per_m_k": 6.71, "electrons_part_at_300_k_w_per_m_k": 6.09, "their_lorenz_number_v2_per_k2": 2.47e-08, "vibrations_part_at_300_k_w_per_m_k": 0.61, "total_by_temperature_w_per_m_k": {"100 K": 2.5, "150 K": 3.57, "200 K": 4.62, "250 K": 5.66, "300 K": 6.71, "400 K": 8.83, "500 K": 11.0, "600 K": 13.2}}, "thermopower": {"method": "The same Kubo–Greenwood sums, in r²SCAN without spin, by our plane-wave PAW DFT code.", "known_error": "It isn't converged in the mesh or the broadening, and halving or doubling that flipped its sign in about a third of 270 alloys. In three papers' nine glasses, eight of them based on Ca or Ga, its sign was right, and its root-mean-square error was 4 µV/K, against 6 for guessing zero. It didn't follow their changes with composition.", "at_300_k_microvolt_per_k": -1.3, "its_standard_error_over_the_cells": 1.0, "at_other_broadenings_microvolt_per_k": {"0.05 eV": 0.2, "0.2 eV": -0.1}}, "density_of_states": {"method": "Our sums over the same levels, in r²SCAN without spin, by our plane-wave PAW DFT code, each broadened by exp(−x²/s²) with s = 0.15 eV, and counting both spins.", "known_error": "It wasn't checked against measurements. A measured Sommerfeld coefficient is larger than the bare one, by the electrons' coupling to vibrations and spins.", "at_the_fermi_level_per_ev_and_atom": 0.73, "bare_sommerfeld_coefficient_mj_per_k2_and_mole_of_atoms": 1.7, "by_depth_below_the_fermi_level_per_ev_and_atom": {"0.5 eV": 0.85, "1 eV": 0.96, "1.5 eV": 1.03, "2 eV": 1.16, "2.5 eV": 1.3, "3 eV": 1.36, "3.5 eV": 1.11, "4 eV": 0.76, "4.5 eV": 0.84, "5 eV": 0.89, "5.5 eV": 0.68, "6 eV": 0.26, "6.5 eV": 0.15, "7 eV": 0.1, "7.5 eV": 0.1, "8 eV": 0.05}}, "thermodynamics": {"method": "Our harmonic sums over the modes of cells 1 and 2, in r²SCAN without spin, by our plane-wave PAW DFT code, at constant volume and with no part for electrons or spins.", "known_error": "They weren't checked against measurements. They leave out anharmonicity, expansion, the glass transition and the configurational entropy.", "heat_capacity_j_per_g_k": {"100 K": 0.113, "150 K": 0.137, "200 K": 0.148, "250 K": 0.153, "300 K": 0.156, "400 K": 0.16, "500 K": 0.161, "600 K": 0.162}, "vibrational_entropy_at_300_k_j_per_k_and_mole_of_atoms": 36.4, "zero_point_energy_mev_per_atom": 27.5}, "notes_on_the_results": {"remarks": ["5 of the 6 melts showed Bragg peaks at first, and ended amorphous only when cooled again, faster.", "1 of the 6 melts ended with crystallites or stacked layers, and is left out."]}, "run_times": ["r²SCAN ground state and Kubo–Greenwood sums in our DFT code, 5 runs (100 atoms): 288 to 394 s each on 16 vCPUs (AMD EPYC).", "r²SCAN relaxation, perturbation theory and Allen–Feldman sums in our DFT code, 2 runs (100 atoms): 926 to 946 s each on 16 vCPUs (AMD EPYC)."]}